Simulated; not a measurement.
{"title": "Electromigration: the electrons' wind on Ni as it jumps into a vacancy of Ni2Si", "method": "Plane-wave PAW DFT, at 570 eV with a Fermi–Dirac smearing of 0.1 eV and no spin–orbit coupling, in a cell of 96 sites at the cold lattice. r²SCAN relaxed this named jump's ends, from shaken starts, and its path, by a nudged elastic band of five images that also tried three routes to the side, and searched its start and top for lower electronic states. Other routes through the crystal weren't searched here. On a spline through that band, and with no further relaxation, 11 images gave self-consistent Hamiltonians on 5×5×5 k-points, which the program projected on s, p and d orbitals on 2×2×2. The highest energy is that of a parabola through the top three. The wind is from our own script, and not from that program. It sets each Hamiltonian into the infinite crystal, solves for the scattered waves at the Fermi level (broadened by 0.06 eV) to all orders, fills them as a current would with one relaxation time for all, and sums their work on the atom and its yielding neighbours. Between images it interpolates the Hamiltonians by a cubic, and takes more points of that wherever the force peaks. PBEsol, RPBE and LAK take the same path, scaled to each one's own volume of the crystal, and start from the same spin state. This is a jump in the bulk, whereas atoms in a thin line mostly move along its boundaries and faces. LAK's energies aren't given.", "our tests": "From cells of 64 sites to ones of 108 or 125, r²SCAN's K changed by 1 to 11% for the own atoms of Al, Cu and Mo, by 9 µΩ·cm (over half of a value near zero) for Rh's, and by 40% for Ni in NiAl. From about 100 sites to twice as many, it changed by 7% for that jump and by 4% for one of Al in CuAl2. Twice as many images changed it by 2% or less for Mn in Cu and Nb in Al3Nb, by 3 and 12 µΩ·cm (17% and nearly all, of values near zero) for Ir in IrAl and Rh in RhSi, and by 6 to 48% for Co in Cu, Rh, Ir, W and Co2Si, whose electronic state seems to switch on the way. A band of 11 images changed it by at most 5% in five crooked jumps, and twice the broadening raised Mo's by 11%. On unrelaxed jumps in PBEsol, a rough second route through the program's own linear response gave the force at the top within about 15% in Cu and Al and 35% in Mo. The single relaxation time is untested, and matters most where electrons and holes nearly cancel.", "lab check": "This method missed its lab check. Against 14 firmly measured effective charges times resistivities, nearly all in noble or simple metals, the main method had the wrong sign in 1 (sodium, whose cold cell distorted), and erred by a factor of 1.7 on average, with a wrong sign counted as tenfold. Against 14 less certain ones it had the wrong sign in 4, and the factor was 3.3. In transition metals its sign was wrong in 3 of 4. Most measurements include the direct force, and laboratories differ severalfold. We found none for Ru, Mo, Rh, Ir, W or a compound.", "host": {"formula": "Ni2Si", "structure": "δ phase", "space group": "Pnma (62)", "a, b and c in r²SCAN, Å": [4.929, 3.699, 7.012]}, "jump": {"sites": "from the Ni site 4c (number 1) to the Ni site 4c (number 2)", "length, Å": 2.61, "in units of a, b and c": [0.37, 0.0, 0.27], "its path, in r²SCAN": "With its copies this jump leads only among a few sites, so it carries no matter by itself."}, "result": {"about": "K is the current's work over the whole jump, divided by the jump's length, the charge e and the current density. It's negative where the atom is pushed along the electrons' flow, towards the anode, and K over the metal's resistivity is the wind's part of this jump's effective charge Z*. The field's direct force isn't in it. An element's measured Z* combines all the jumps that carry it through the crystal, and a solute's also has the flow of vacancies around it.", "the wind's coefficient K, in µΩ·cm, for a current along the jump": {"r²SCAN": -78, "PBEsol": -79, "RPBE": -79, "LAK": -77}, "K with the Fermi level 0.05 eV lower and higher, in r²SCAN": [-85, -71], "direction": "As calculated, with the current along the jump, the wind pushes it along the electrons' flow in each method, and their range is 3% of their mean. K's real sign may be the opposite, since this method often had the wrong sign against the few, uncertain measurements in transition metals.", "K for other currents, over the jump's length in their direction, in r²SCAN": {"along a": -64, "along c": -92}, "the size of its mean force at 10 MA/cm², in r²SCAN, eV/µm": 0.078, "the highest energy over the start, with no current, eV": {"r²SCAN": 1.37, "PBEsol": 1.48, "RPBE": 1.16}, "rates": {"about": "The common logarithm of (kT/h) exp(−E/kT), per second, for this jump once the vacancy is there, with the highest energy as E. The prefactor is assumed, so it may be a power of ten or two off. In our tests, larger cells changed such barriers by up to 7%, or by up to about 2.5 powers of ten at 105 °C.", "105 °C": {"r²SCAN": -5.4, "PBEsol": -6.8, "RPBE": -2.6}, "400 °C": {"r²SCAN": 2.9, "PBEsol": 2.1, "RPBE": 4.5}}, "the highest energy over the end, for the jump back, eV": {"r²SCAN": 1.36, "PBEsol": 1.41, "RPBE": 1.15}}, "along the path, in r²SCAN": {"the atom's progress along the jump at each image, Å": [0.0, 0.18, 0.42, 0.71, 1.03, 1.34, 1.65, 1.95, 2.22, 2.44, 2.64], "energy at each image, eV": [0.0, 0.08, 0.34, 0.77, 1.19, 1.37, 1.25, 0.91, 0.45, 0.12, 0.01], "K in each stretch between images, µΩ·cm": [180, 57, -41, -150, -268, -247, -110, -12, 17, 9], "its nearest atoms in r²SCAN, Å": {"at the start": ["2 Si at 2.30", "1 Si at 2.37", "1 Ni at 2.51", "2 Ni at 2.53", "2 Si at 2.53", "1 Ni at 2.54", "1 Ni at 2.57", "2 Ni at 2.68"], "at the top": ["1 Si at 2.13", "2 Si at 2.14", "1 Ni at 2.48", "2 Ni at 2.50"]}, "the whole defect's resistivity, µΩ·cm per at.%": {"by our script, with Ziman's formula, along the jump": {"at the start": 10.7, "at the middle image": 24.2}, "at the start, as a mean over directions": {"by that formula": 11.8, "by the program's own solver, in r²SCAN": 10.3}}}, "series": ["The electrons' wind on the host atoms in conductors for wiring"], "structures, in r²SCAN": {"crystal": {"primitive vectors, Å": [[0.0, -3.699, 0.0], [-4.9287, 0.0, 0.0], [0.0, 0.0, -7.0117]], "atoms, Å": ["Si -1.0332 -2.7742 -6.2098", "Si -3.8955 -0.9247 -0.8019", "Si -3.4975 -2.7742 -4.3077", "Si -1.4312 -0.9247 -2.7039", "Ni -0.2097 -2.7742 -1.4455", "Ni -4.719 -0.9247 -5.5661", "Ni -2.6741 -2.7742 -2.0603", "Ni -2.2546 -0.9247 -4.9514", "Ni -0.8422 -2.7742 -3.9257", "Ni -4.0865 -0.9247 -3.086", "Ni -3.3066 -2.7742 -6.5918", "Ni -1.6221 -0.9247 -0.4198"], "supercell, in primitive vectors": [[-2, 0, -1], [2, 0, -1], [0, -2, -1]]}, "the jump's two sites, Å": [[-0.2097, -2.7742, -1.4455], [1.6221, -2.7742, 0.4198]], "the atom and its nearest at the start, from its first site": ["Ni -0.019 -0.001 0.023", "Si 1.258 -1.769 0.737", "Si 1.259 1.769 0.737", "Si -0.832 0 2.253", "Ni 2.442 -0.001 -0.445", "Si -1.202 -1.841 -1.246", "Ni -1.413 -1.849 1.043", "Si -1.202 1.841 -1.247", "Ni -1.413 1.848 1.043", "Ni -2.471 0 -0.634", "Ni -0.605 0 -2.479", "Ni 1.093 -1.83 -1.593", "Ni 1.092 1.83 -1.593", "Si 1.676 0 -2.829", "Ni 0.414 -1.842 2.905", "Ni 0.415 1.843 2.905", "Ni -3.103 0.001 1.861", "Ni 0.018 3.669 0.009", "Ni 0.018 -3.671 0.009"], "the atom and its nearest at the top, from its first site": ["Ni 0.674 0 1.246", "Si -1.07 0 2.471", "Si 1.309 -1.948 0.618", "Si 1.31 1.947 0.618", "Ni 2.438 -0.001 -0.503", "Ni 0.415 1.865 2.888", "Ni 0.414 -1.865 2.888", "Ni -1.376 1.796 1.038", "Ni -1.376 -1.797 1.038", "Si 1.585 0 3.895", "Si 3.925 0 2.204", "Ni 3.569 -1.89 1.006", "Ni 3.57 1.889 1.007", "Ni 1.092 1.862 -1.655", "Ni 1.093 -1.862 -1.655", "Si -1.178 -1.841 -1.237", "Si -1.179 1.841 -1.237", "Ni -0.631 0 4.626", "Ni 2.882 -1.842 3.464", "Ni 2.882 1.843 3.465", "Ni -2.444 0 -0.639"]}, "run_times": ["r²SCAN relaxation of the perfect crystal (12 atoms): 24 s on 8 vCPUs (AMD EPYC).", "r²SCAN relaxations and nudged elastic band in the DFT code (95 atoms): 3,588 s on 16 vCPUs (AMD EPYC).", "r²SCAN single points along a jump, with their models in local orbitals, in the DFT code (95 atoms): 8,482 s on 32 vCPUs (Intel Xeon).", "PBEsol stresses of the perfect crystal, for its volume, in the DFT code (12 atoms): 58 s on 8 vCPUs (AMD EPYC).", "PBEsol single points along a jump, with their models in local orbitals, in the DFT code (95 atoms): 4,591 s on 32 vCPUs (Intel Xeon).", "RPBE stresses of the perfect crystal, for its volume, in the DFT code (12 atoms): 58 s on 8 vCPUs (AMD EPYC).", "RPBE single points along a jump, with their models in local orbitals, in the DFT code (95 atoms): 4,465 s on 32 vCPUs (Intel Xeon).", "LAK stresses of the perfect crystal, for its volume, in the DFT code (12 atoms): 73 s on 8 vCPUs (AMD EPYC).", "LAK single points along a jump, with their models in local orbitals, in the DFT code (95 atoms): 1,768 s on 32 vCPUs (AMD EPYC).", "r²SCAN residual resistivity in the DFT code (95 atoms): 348 s on 16 vCPUs (AMD EPYC)."]}